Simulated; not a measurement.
{"formula": "ScSiTe3", "space_group": "P-31m", "property": "point defect", "of": {"defect": "N on Te's site"}, "method": {"name": "r²SCAN+rVV10 supercell at one k-point, searched from several starting structures in PBEsol, corrected for its size, and set against HSE06's band edges", "program": "VASP 6.6.1, with our DFT code for the band edges and the permittivity, and pydefect 0.10.1 for the correction", "known_error": "Twenty-four acceptors' levels were 0.26 eV from measured ones on average, and mostly too deep; formation energies were 0.5 eV off for Schottky and Frenkel pairs, nearly all in halides, and a like calculation of neutral oxygen vacancies was 0.8 eV off."}, "notes": ["Charges from +1 to −1 were calculated, in a supercell of 50 atoms whose images lie 10.0 Å apart. There, at one mean-value k-point, away from Γ, VASP relaxed ten defect structures with PBEsol, and then, with r²SCAN+rVV10, the best at each charge that the defect held. A relaxation stops, often at its first step in the second functional, once it is predicted to gain under 4 meV more in the first or 8 meV in the second, and that gain is counted. One that runs out of steps may have up to 50 meV left. The size correction (after Kumagai and Oba) uses a static permittivity of 7.0 to 15.7 by axis.", "N₂ is taken as no richer than at 1000 K and 1 bar, and all else is at 0 K.", "Only the nearest neighbours are listed, so longer bonds may be left out.", "The remaining notes are on the crystal's structure and ground state.", "Without spin–orbit coupling, a narrow gap in r²SCAN+rVV10 of a compound of Sb, Te, Hg or Tl can be too wide as well as too narrow.", "With spin–orbit coupling a gap in r²SCAN+rVV10 is usually too narrow, so it needn't be nearer the real one than the gap without."], "caution": "Some of these results are doubtful; see the notes after them.", "structure": {"cell": {"a": 7.023, "c": 7.161}, "sites": [["Sc", "2c", "1/3", "2/3", 0], ["Si", "2e", 0, 0, 0.1596], ["Te", "6k", 0.3433, 0, 0.2591]], "relaxed_in": "r²SCAN+rVV10", "starting_structure": "a guess, made by putting other elements into another crystal's structure, and relaxing or resizing it with learned potentials"}, "values": {"host_band_gap_eV": 1.24, "stable_charges": [0, -1], "transition_levels": [{"charges": "0/-1", "above_valence_band_eV": 0.05, "below_conduction_band_eV": 1.19, "kind": "shallow acceptor"}], "formation_energy_with_fermi_level_at_valence_band_top_eV": {"0": 3.0, "-1": 3.05}, "formation_energy_with_fermi_level_in_mid_gap_eV": 2.43, "growth_for_these_energies": {"favours_the_defect": "most", "chemical_potentials_from_elements_at_0_K_eV": {"N": -2.04, "Te": 0.0}, "in_equilibrium_with": ["elemental Te", "solid Sc₂Te₃ from the Materials Project", "solid Si₃N₄ from the Materials Project"]}}, "ground_state": {"method": "r²SCAN+rVV10", "program": "our DFT code", "energy_above_hull_meV_per_atom": 0, "magnetic_order": "none"}, "notes_on_the_results": {"notes": ["Aligned by the mean electrostatic potential, HSE06's valence-band top lies 0.22 eV below r²SCAN+rVV10's, and its conduction-band bottom 0.20 eV above r²SCAN+rVV10's, whose gap is 0.82 eV with the supercell's settings. These values leave out spin–orbit coupling, which narrows the ground state's gap by 0.24 eV. Unless it is said below, a deep level stays put while those edges move, so its depth changes by that edge's shift.", "The level (0/−1) is shallow: no deeper state of its hole was found by a search that began in PBEsol, and a hydrogen-like model with a calculated band mass of 0.51 free-electron masses binds it by roughly 0.049 eV.", "At a charge of −1, it has 1 Si at 1.72 Å and 2 Sc at 2.07 Å, where Te had 1 Si at 2.51 Å and 2 Sc at 2.96 Å, and lies 1.0 Å off the site.", "With the Fermi level at the valence-band top, the formation energy is 4.92 eV at a charge of +1. By these runs that charge is never stable, and in a larger cell the defect may not keep it."]}, "run_times": {"this_property": ["Our DFT code, r²SCAN single point, 2 runs (10 atoms): 10 s (150 k-points) and 14 s (4×4×4 k-mesh) on 4 vCPUs.", "Our DFT code, r²SCAN single point with band energies (10 atoms, 81 k-points, bands at 66 k-points): 8 s on 16 vCPUs (AMD EPYC).", "Our DFT code, r²SCAN single point with band energies, 4 runs (10 atoms): from 11 s (4×4×4 k-mesh, bands at 4 k-points) to 22 s (81 k-points, bands at 35 k-points) on 4 vCPUs, summing to 62 s.", "Our DFT code, HSE06 single point with band energies (10 atoms, 4×4×4 k-mesh, bands at 4 k-points): 1.7 min on 16 vCPUs (AMD EPYC).", "Our DFT code, r²SCAN DFPT Γ-point phonons, permittivity and Born charges with their ground state (10 atoms, 81 k-points, further k-points of its own for the field's response): 59 s on 16 vCPUs (AMD EPYC).", "pydefect, finite-size charge corrections, 9 runs: 2 to 4 s each on 4 vCPUs (AMD EPYC), summing to 26 s.", "Its runs, timed or not, include those on the perfect crystal, and any on an element, but not those behind its hull of competing phases."]}}